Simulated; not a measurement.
{"formula": "DyFeC2", "space_group": "Amm2", "property": "Bader charges", "method": {"name": "r²SCAN, with Bader's analysis of the density", "program": "our DFT code", "known_error": "In our tests on ten compounds of lanthanides with 4f in the core, our DFT code's charge on the lanthanide was 0.03 to 0.08 e higher than VASP's, and no other element's differed by more."}, "notes": ["A Bader charge is not an oxidation state: in a salt it's usually smaller, and in an alloy it also counts how the atoms share the space.", "Our own script averages the atoms' charges, and gives any maximum of the density on a bond between two like atoms of a non-metal or metalloid to those atoms.", "Electrons between the atoms, as in an electride, count as an atom's unless the density has a maximum there.", "The remaining notes are on the crystal's structure and ground state.", "Dy is calculated as trivalent, with its 4f electrons held in the core, so their moment and levels are left out. Its PAW file is pslibrary's, regenerated with an added f projector that was set by agreement with VASP.", "r²SCAN puts the magnetic metals Cr, Fe and Co too low in energy beside many of their compounds, so one that has been made can seem unstable, most of all where that element is among its competing phases.", "r²SCAN can give a metal moments that are too large, or that the real one lacks, and can choose the wrong order."], "caution": "The crystal's structure or ground state is in some doubt; see the notes after the results.", "values": {"mean_charges_e": {"Dy": 1.76, "Fe": 0.41, "C": -1.09}, "mean_basin_volumes_Å3": {"Dy": 14.8, "Fe": 12.3, "C": 11.1}}, "structure": {"cell": {"a": 3.71, "b": 4.517, "c": 5.89}, "sites": [["Dy", "2a", 0, 0, 0], ["Fe", "2b", 0.5, 0, 0.406], ["C", "4e", 0.5, 0.1562, 0.7165]], "relaxed_in": "r²SCAN", "starting_structure": "a calculated one from the Materials Project"}, "ground_state": {"method": "r²SCAN", "program": "our DFT code", "energy_above_hull_meV_per_atom": 20, "magnetic_order_without_4f_moments": "antiferromagnetic"}, "notes_on_the_results": {"notes": ["The remaining notes are on the crystal's structure and ground state.", "In its magnetic order, a distortion strains the crystal by up to 1.0% and shifts atoms by up to 0.02 Å, which is averaged out in the structure that is given."]}, "run_times": {"this_property": ["Our DFT code, r²SCAN single point with Bader charges (8 atoms, 2,304 k-points, spin-polarised): 2.4 min on 16 vCPUs (AMD EPYC)."]}}